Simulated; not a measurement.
{"film": "amorphous In–Ga–Zn oxide (In:Ga:Zn = 1:3:6)", "defect": "one added F", "series": "Added F atoms in amorphous In–Ga–Zn oxide (In:Ga:Zn = 1:3:6), from site to site", "method": "Plane-wave PAW DFT in our DFT code, at the one k-point (¼, ¼, ¼) and at the film's own fixed lattice. r²SCAN found the structures, with the middle of a smooth cutoff at 330 eV in the searches and then at 540 eV. HSE06, DD-PBE0 and HISS are single points at those structures, at 510 eV. DD-PBE0 has 1/ε∞ = 0.288 of exact exchange, by the film's calculated ε∞, and HISS is a double range-separated hybrid. An even number of electrons was relaxed without spin, and then tested for a lower magnetic state in r²SCAN, but not in the hybrids. \"HSE06, relaxed\" is no single point, but has each structure converged again in HSE06. At each charge DFT relaxed starting structures about the site. Where a first round of those gave a form of the wanted sort, with an even number of electrons, a learned potential proposed more. The lowest form of that sort was taken, which needn't be the lowest in the cell. Where hops were searched, it then settled, step by step, into any lower minimum that it reaches with its charge kept, either over less than 0.2 eV or, if that minimum is no hop away, by a way no higher than its lowest hop. The film wasn't annealed about it. Only the ion F⁻ was searched, between the film's atoms or in the place of an O that it pushes out. The first starts lay within about 3.5 Å of the chosen O, and were followed wherever they relaxed to. A formation energy has the Fermi level at the same method's conduction edge, counts F from ½F₂ at rest, and has Kumagai and Oba's correction for a charge's images. The edges are from a 2×2×2 mesh through Γ. Electrons that spread over more than a quarter of the atoms are the band's, and give no value. Atoms' charges and spins, lengths and harmonic wavenumbers are r²SCAN's, the last with all but the defect's own atoms held. A free energy adds the ideal gases, those atoms' modes and an O₂'s spin states, less the chosen O's three modes for each O of the film that those atoms include or replace, and no other change in the film's vibrations or edges. To see whether the glass itself had relaxed, each of r²SCAN's forms was undone and relaxed, which can miss a gain. A form one hop away wasn't, and may include one. It's the end of a hop that was recorded, and others may end lower. In, Ga and Zn count as bonded to O, F or N within 2.65, 2.35 and 2.5 Å, and to Cl within 0.35 more. Two anions are bonded within 2.1 Å, or 2.3 with Cl. A metal's count of O leaves out an added O₂. Its bond to O is broken or made if it passes that length by 0.15 Å on both sides. Coordinates are in Å from the middle of the defect's anions, or from the O that has most of a lone hole, as are a form's distances to the chosen site and to other forms. The film's change leaves out any atom that is added or taken out, with its bonds.", "film's_making": "The film is modelled by 8 cubic, periodic and stoichiometric cells of 154 atoms, with no surface and no hydrogen of their own. A learned potential cooled each from a melt, at 10 K/ps from 1,900 to 700 K, at no pressure. r²SCAN relaxed the cells to zero pressure, though a cube keeps a shear stress of about 1 GPa, and aged them: it put a vacancy (neutral, and +2) or a proton at each O, or a hydride beside each metal atom, relaxed, undid that and relaxed again, and kept any form that was over 0.04 eV lower with no O–O or metal–metal bond. A wider search can still find lower ones. A sputtered or ALD film isn't made so, and its structure may differ.", "known_errors": "At 30 sites of ten such defects in three compositions, r²SCAN's search was repeated with up to twice the starts and other random shakes. Of their 55 forms, 51 kept their energy within 0.05 eV. The other four differed by 0.3 to 0.5 eV (20 to 35% of r²SCAN's mean gap), two each way, so a search can miss a lower form. In cells four times as large, relaxed again in r²SCAN at the lower cutoff and with no new search, 55 formation energies moved by 0.13 eV, and 39 levels by 0.12 (root mean squares; both about 9% of that gap). Those of charged added O, of two holes and of two trapped electrons moved by up to 0.5. At the same structures, 16 r²SCAN levels differed in VASP by 0.04 eV, and 47 formation energies by 0.08 (root mean squares; 3 and 6% of that gap).", "lab_check": "No energy or level of this defect in an amorphous film was compared with a measurement, so those and their trends with composition are unchecked. In crystals, the enthalpies of making ZnF₂ and GaF₃ from their metals' oxides and F₂, with O₂ given off, were compared with measured ones, at 298 K and with r²SCAN's harmonic modes. HSE06's were 2.5% off (0.05 eV for each F; a root mean square), within our bar of 0.2 eV, r²SCAN's and DD-PBE0's 3%, and HISS's 6%. HSE06's gap of amorphous InGaZnO₄ is 21% under measured ones, and DD-PBE0's and HISS's are 8 to 9% over.", "cell": {"atoms": "In7 Ga21 Zn42 O84", "side_Å": 12.59, "film's_density_g/cm³": 5.44}, "site": "cell 7, site 73, an O that was chosen at random, apart from its cell's others", "cell's_gap_eV": {"r²SCAN": 1.67, "HSE06": 2.87, "DD-PBE0": 3.94, "HISS": 3.77, "HSE06, relaxed": 2.91}, "calculated_static_permittivity_in_the_correction": 11.7, "charges": [{"charge": "−1", "starting_structures": "45", "it_is": "a fluoride ion", "its_anions": [{"atom": "F", "its_metals_(and_how_many_O_each_has)": "Zn at 2.07 Å (4 O), Ga at 2.17 Å (4 O), In at 2.26 Å (4 O), Zn at 2.27 Å (4 O)", "Bader_charge_e": -0.81}], "from_the_chosen_site_Å": 2.5, "film's_change": {"furthest_move": "O by 0.40 Å"}, "atoms_within_3.5_Å_xyz": "F 0.00 0.00 0.00; Zn 1.89 -0.59 0.59; Ga -0.64 0.14 -2.07; In 0.49 2.20 0.20; Zn -1.05 -2.00 0.10; O -2.04 -0.86 -1.25; O 0.12 1.81 -1.81; O 0.77 -2.41 0.78; O 1.98 1.28 1.23; O -1.73 -1.04 1.84; O 0.35 -1.39 -2.44; O -1.13 2.15 1.57; Ga -2.32 0.73 1.81; O 2.87 -0.63 -1.25", "its_own_atoms'_wavenumbers_cm⁻¹": [358, 335, 223], "formation_energy_eV": {"r²SCAN": -3.25, "HSE06": -3.23, "DD-PBE0": -3.74, "HISS": -3.83, "HSE06, relaxed": -3.24}, "of_which_the_images'_correction_in_r²SCAN_eV": 0.14, "to_add_for_a_free_energy_eV": {"against": "1 bar of F₂", "100 °C": 0.33, "250 °C": 0.46}}], "note_on_the_runs": "A run of rough relaxations has up to four, with the time of all and the steps of the longest.", "run_times": ["rough r²SCAN relaxations of a search, in our DFT code, 13 runs (154 to 155 atoms): 46 to 538 s each on 4 vCPUs (AMD EPYC, Intel Xeon).", "relaxations with a learned potential, and not DFT (155 atoms): 5 s on one shared H100.", "r²SCAN relaxation and single point, in our DFT code (155 atoms): 137 s on 8 vCPUs (AMD EPYC).", "single points in HSE06, DD-PBE0, HISS, with the search for lower states, in our DFT code (155 atoms): 42 s on one H100.", "HSE06 relaxation and single point, in our DFT code (155 atoms): 20 s on one H100.", "r²SCAN force constants by finite differences, in our DFT code, 2 runs (154 to 155 atoms): 227 to 432 s each on 8 vCPUs (AMD EPYC, Intel Xeon).", "the molecule F₂ in each method, with its modes, in our DFT code (2 atoms): 238 s on 8 vCPUs (AMD EPYC 9755).", "rough r²SCAN relaxations of a search, in our DFT code (154 atoms): 41 s on 8 vCPUs (AMD EPYC).", "r²SCAN relaxation and single point, in our DFT code (154 atoms): 21 s on one H200.", "single points in HSE06, DD-PBE0, HISS, with the search for lower states, in our DFT code (154 atoms): 49 s on one H200.", "HSE06 relaxation and single point, in our DFT code (154 atoms): 24 s on one H200.", "single points in r²SCAN, HSE06, DD-PBE0, HISS, with the search for lower states, in our DFT code (154 atoms): 91 s on one H200.", "single points in HSE06, with the search for lower states, in our DFT code (154 atoms): 38 s on one H200."]}